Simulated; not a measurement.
{"series": "F on Se in 2H-WSe₂", "what_changes": "the dopant's concentration, and with it the shape of its ordered array", "about": "These values are gathered from the members' own records, and the series may have further members that aren't given here. A pair of members is compared in the methods that have both. The methods disagree on it if two put it in opposite orders, each by more than any stated margin, and it's otherwise too close to tell if one is within that margin. Signs are counted likewise. A percentage is null where the mean size is within the margin. Agreement between methods doesn't show that they're right.", "quantities": [{"quantity": "free electrons for each dopant, with holes negative", "methods_and_checks": ["Plane-wave PAW calculations in VASP 6.6.1 (our patched build) of ordered supercells with the undoped lattice, on r²SCAN's structures (with rVV10 in a layered host), with no spin–orbit coupling. Our own script unfolds their bands onto the host's."], "members": [{"member": "1% of the Se sites (3.2×10²⁰ cm⁻³)", "note": "It lowers its site's symmetry to the point group m. Another site or form lies close, and the other methods might prefer it. In r²SCAN, TASK and LAK it has a moment. In r²SCAN, TASK and LAK other states lie between the host's edges, so the cell's own gap is narrower.", "r²SCAN": 0.0, "TASK": 0.0, "LAK": 0.0}, {"member": "2.08% of the Se sites (6.7×10²⁰ cm⁻³)", "note": "It lowers its site's symmetry to the point group m. Another site or form lies close, and the other methods might prefer it. In r²SCAN, TASK and LAK it has a moment. In r²SCAN, TASK and LAK other states lie between the host's edges, so the cell's own gap is narrower.", "r²SCAN": 0.0, "TASK": 0.0, "LAK": 0.0}, {"member": "6.25% of the Se sites (2.0×10²¹ cm⁻³)", "note": "It lowers its site's symmetry to the point group m. Another site or form lies close, and the other methods might prefer it. In HSE06, r²SCAN, TASK and LAK it has a moment. In HSE06, r²SCAN, TASK and LAK other states lie between the host's edges, so the cell's own gap is narrower.", "HSE06": 0.0, "r²SCAN": 0.0, "TASK": 0.0, "LAK": 0.0}], "agreement": {"margin": 0.15, "all methods": {"on_each_member's_sign": {"agree": 0, "disagree": 0, "too_close_to_tell": 3}, "on_each_pair's_order": {"agree": 0, "disagree": 0, "too_close_to_tell": 3}}, "TASK against r²SCAN": {"on_each_member's_sign": {"agree": 0, "disagree": 0, "too_close_to_tell": 3}, "on_each_pair's_order": {"agree": 0, "disagree": 0, "too_close_to_tell": 3}, "mean_difference": 0.0, "mean_absolute_difference_as_percent_of_the_mean_size": null, "mean_absolute_difference_in_changes_between_members_as_percent_of_their_mean_size": null}, "LAK against r²SCAN": {"on_each_member's_sign": {"agree": 0, "disagree": 0, "too_close_to_tell": 3}, "on_each_pair's_order": {"agree": 0, "disagree": 0, "too_close_to_tell": 3}, "mean_difference": 0.0, "mean_absolute_difference_as_percent_of_the_mean_size": null, "mean_absolute_difference_in_changes_between_members_as_percent_of_their_mean_size": null}}}, {"quantity": "the gap between the cell's own filled and empty bands, at the undoped lattice, in eV", "methods_and_checks": ["Plane-wave PAW calculations in VASP 6.6.1 (our patched build) of ordered supercells with the undoped lattice, on r²SCAN's structures (with rVV10 in a layered host), with no spin–orbit coupling. Our own script unfolds their bands onto the host's. It's over the k-points that were run, and counts the dopant's own bands. It's negative where they overlap, and isn't given where the carriers are clearly free or a band is partly filled."], "members": [{"member": "1% of the Se sites (3.2×10²⁰ cm⁻³)", "note": "It lowers its site's symmetry to the point group m. Another site or form lies close, and the other methods might prefer it. In r²SCAN, TASK and LAK it has a moment. In r²SCAN, TASK and LAK other states lie between the host's edges, so the cell's own gap is narrower.", "r²SCAN": 0.74, "TASK": 1.002, "LAK": 0.974}, {"member": "2.08% of the Se sites (6.7×10²⁰ cm⁻³)", "note": "It lowers its site's symmetry to the point group m. Another site or form lies close, and the other methods might prefer it. In r²SCAN, TASK and LAK it has a moment. In r²SCAN, TASK and LAK other states lie between the host's edges, so the cell's own gap is narrower.", "r²SCAN": 0.682, "TASK": 0.895, "LAK": 0.922}, {"member": "6.25% of the Se sites (2.0×10²¹ cm⁻³)", "note": "It lowers its site's symmetry to the point group m. Another site or form lies close, and the other methods might prefer it. In HSE06, r²SCAN, TASK and LAK it has a moment. In HSE06, r²SCAN, TASK and LAK other states lie between the host's edges, so the cell's own gap is narrower.", "HSE06": 1.088, "r²SCAN": 0.551, "TASK": 0.813, "LAK": 0.815}], "agreement": {"margin": 0.01, "all methods": {"on_each_member's_sign": {"agree": 3, "disagree": 0}, "on_each_pair's_order": {"agree": 3, "disagree": 0}}, "TASK against r²SCAN": {"on_each_member's_sign": {"agree": 3, "disagree": 0}, "on_each_pair's_order": {"agree": 3, "disagree": 0}, "mean_difference": 0.246, "mean_absolute_difference_as_percent_of_the_mean_size": 37.4, "mean_absolute_difference_in_changes_between_members_as_percent_of_their_mean_size": 25.9}, "LAK against r²SCAN": {"on_each_member's_sign": {"agree": 3, "disagree": 0}, "on_each_pair's_order": {"agree": 3, "disagree": 0}, "mean_difference": 0.246, "mean_absolute_difference_as_percent_of_the_mean_size": 37.4, "mean_absolute_difference_in_changes_between_members_as_percent_of_their_mean_size": 15.9}}}, {"quantity": "the change in the gap between the host's band edges, at the undoped lattice, in eV", "methods_and_checks": ["Plane-wave PAW calculations in VASP 6.6.1 (our patched build) of ordered supercells with the undoped lattice, on r²SCAN's structures (with rVV10 in a layered host), with no spin–orbit coupling. Our own script unfolds their bands onto the host's. None of these functionals has the carriers' dynamical screening, which narrows a real doped crystal's gap, and only the hybrid has part of their exchange. The gap's narrowing by carriers missed our check: for Si in β-Ga₂O₃ and Zn in GaAs, HSE06 gave only about 12% of that inferred from measurements, and the meta-GGAs about 5%. For 11 isovalent dopants in tetrahedral hosts and In₂O₃, HSE06's change of gap, with the lattice free, always had the measured sign, and a median error of 0.02 eV, or 18% (15 to 34% in the meta-GGAs). It missed our check on the differences between one host's dopants. The array's shape matters. For 147 dopants in two shapes of cell, scaled to one concentration, r²SCAN's change of gap differed by a median of 0.012 eV (28% of it), and for one in ten by over 0.04 eV, or more than its own size. The edges are the host's own, at Γ and at 0.54 of the way from Γ to K, and each is the mean of any states that the dopant splits, at one k-point of the cell. Its own states, a split-off one or another valley may lie further into the gap."], "members": [{"member": "1% of the Se sites (3.2×10²⁰ cm⁻³)", "note": "It lowers its site's symmetry to the point group m. Another site or form lies close, and the other methods might prefer it. In r²SCAN, TASK and LAK it has a moment. In r²SCAN, TASK and LAK other states lie between the host's edges, so the cell's own gap is narrower.", "r²SCAN": 0.003, "TASK": 0.003, "LAK": 0.003}, {"member": "2.08% of the Se sites (6.7×10²⁰ cm⁻³)", "note": "It lowers its site's symmetry to the point group m. Another site or form lies close, and the other methods might prefer it. In r²SCAN, TASK and LAK it has a moment. In r²SCAN, TASK and LAK other states lie between the host's edges, so the cell's own gap is narrower.", "r²SCAN": 0.013, "TASK": 0.015, "LAK": 0.015}, {"member": "6.25% of the Se sites (2.0×10²¹ cm⁻³)", "note": "It lowers its site's symmetry to the point group m. Another site or form lies close, and the other methods might prefer it. In HSE06, r²SCAN, TASK and LAK it has a moment. In HSE06, r²SCAN, TASK and LAK other states lie between the host's edges, so the cell's own gap is narrower.", "HSE06": 0.07, "r²SCAN": 0.044, "TASK": 0.08, "LAK": 0.052}], "agreement": {"margin": 0.01, "all methods": {"on_each_member's_sign": {"agree": 2, "disagree": 0, "too_close_to_tell": 1}, "on_each_pair's_order": {"agree": 2, "disagree": 0, "too_close_to_tell": 1}}, "TASK against r²SCAN": {"on_each_member's_sign": {"agree": 2, "disagree": 0, "too_close_to_tell": 1}, "on_each_pair's_order": {"agree": 2, "disagree": 0, "too_close_to_tell": 1}, "mean_difference": 0.0127, "mean_absolute_difference_as_percent_of_the_mean_size": 63.3, "mean_absolute_difference_in_changes_between_members_as_percent_of_their_mean_size": 87.8}, "LAK against r²SCAN": {"on_each_member's_sign": {"agree": 2, "disagree": 0, "too_close_to_tell": 1}, "on_each_pair's_order": {"agree": 2, "disagree": 0, "too_close_to_tell": 1}, "mean_difference": 0.00333, "mean_absolute_difference_as_percent_of_the_mean_size": 16.7, "mean_absolute_difference_in_changes_between_members_as_percent_of_their_mean_size": 19.5}}}, {"quantity": "the change in the gap once the lattice is free, in eV", "methods_and_checks": ["Plane-wave PAW calculations in VASP 6.6.1 (our patched build) of ordered supercells with the undoped lattice, on r²SCAN's structures (with rVV10 in a layered host), with no spin–orbit coupling. Our own script unfolds their bands onto the host's. None of these functionals has the carriers' dynamical screening, which narrows a real doped crystal's gap, and only the hybrid has part of their exchange. The gap's narrowing by carriers missed our check: for Si in β-Ga₂O₃ and Zn in GaAs, HSE06 gave only about 12% of that inferred from measurements, and the meta-GGAs about 5%. For 11 isovalent dopants in tetrahedral hosts and In₂O₃, HSE06's change of gap, with the lattice free, always had the measured sign, and a median error of 0.02 eV, or 18% (15 to 34% in the meta-GGAs). It missed our check on the differences between one host's dopants. The array's shape matters. For 147 dopants in two shapes of cell, scaled to one concentration, r²SCAN's change of gap differed by a median of 0.012 eV (28% of it), and for one in ten by over 0.04 eV, or more than its own size. The edges are the host's own, at Γ and at 0.54 of the way from Γ to K, and each is the mean of any states that the dopant splits, at one k-point of the cell. Its own states, a split-off one or another valley may lie further into the gap. To that is added the undoped host's change of gap, in r²SCAN+rVV10, under the strain that would free the doped cell."], "members": [{"member": "1% of the Se sites (3.2×10²⁰ cm⁻³)", "note": "It lowers its site's symmetry to the point group m. Another site or form lies close, and the other methods might prefer it. In r²SCAN, TASK and LAK it has a moment. In r²SCAN, TASK and LAK other states lie between the host's edges, so the cell's own gap is narrower.", "r²SCAN": 0.004, "TASK": 0.004, "LAK": 0.004}, {"member": "2.08% of the Se sites (6.7×10²⁰ cm⁻³)", "note": "It lowers its site's symmetry to the point group m. Another site or form lies close, and the other methods might prefer it. In r²SCAN, TASK and LAK it has a moment. In r²SCAN, TASK and LAK other states lie between the host's edges, so the cell's own gap is narrower.", "r²SCAN": 0.015, "TASK": 0.017, "LAK": 0.016}, {"member": "6.25% of the Se sites (2.0×10²¹ cm⁻³)", "note": "It lowers its site's symmetry to the point group m. Another site or form lies close, and the other methods might prefer it. In HSE06, r²SCAN, TASK and LAK it has a moment. In HSE06, r²SCAN, TASK and LAK other states lie between the host's edges, so the cell's own gap is narrower.", "HSE06": 0.067, "r²SCAN": 0.041, "TASK": 0.076, "LAK": 0.048}], "agreement": {"margin": 0.01, "all methods": {"on_each_member's_sign": {"agree": 2, "disagree": 0, "too_close_to_tell": 1}, "on_each_pair's_order": {"agree": 3, "disagree": 0}}, "TASK against r²SCAN": {"on_each_member's_sign": {"agree": 2, "disagree": 0, "too_close_to_tell": 1}, "on_each_pair's_order": {"agree": 3, "disagree": 0}, "mean_difference": 0.0123, "mean_absolute_difference_as_percent_of_the_mean_size": 61.7, "mean_absolute_difference_in_changes_between_members_as_percent_of_their_mean_size": 94.6}, "LAK against r²SCAN": {"on_each_member's_sign": {"agree": 2, "disagree": 0, "too_close_to_tell": 1}, "on_each_pair's_order": {"agree": 3, "disagree": 0}, "mean_difference": 0.00267, "mean_absolute_difference_as_percent_of_the_mean_size": 13.3, "mean_absolute_difference_in_changes_between_members_as_percent_of_their_mean_size": 18.9}}}, {"quantity": "the lattice's mean linear strain over the dopants' density, in Å³", "methods_and_checks": ["r²SCAN+rVV10 in VASP 6.6.1 (our patched build): the stress of an ordered supercell, relaxed at the undoped lattice, over the host's stiffness. Against measured lattices, for 17 dopants in Si, Ge, diamond, GaAs, GaSb and two oxides, the median error in the strain over the dopants' density was 0.25 Å³, or 9%, with every sign right, which passed our check. In those oxides, Nb's in SrTiO₃ was 1% too large, and Sn's in In₂O₃ 37% too small. It has no layered host."], "members": [{"member": "1% of the Se sites (3.2×10²⁰ cm⁻³)", "note": "It lowers its site's symmetry to the point group m. Another site or form lies close, and the other methods might prefer it. In r²SCAN, TASK and LAK it has a moment. In r²SCAN, TASK and LAK other states lie between the host's edges, so the cell's own gap is narrower.", "r²SCAN+rVV10": -1.65}, {"member": "2.08% of the Se sites (6.7×10²⁰ cm⁻³)", "note": "It lowers its site's symmetry to the point group m. Another site or form lies close, and the other methods might prefer it. In r²SCAN, TASK and LAK it has a moment. In r²SCAN, TASK and LAK other states lie between the host's edges, so the cell's own gap is narrower.", "r²SCAN+rVV10": -1.67}, {"member": "6.25% of the Se sites (2.0×10²¹ cm⁻³)", "note": "It lowers its site's symmetry to the point group m. Another site or form lies close, and the other methods might prefer it. In HSE06, r²SCAN, TASK and LAK it has a moment. In HSE06, r²SCAN, TASK and LAK other states lie between the host's edges, so the cell's own gap is narrower.", "r²SCAN+rVV10": -1.76}]}, {"quantity": "the strain across c over the dopants' density, in Å³", "methods_and_checks": ["r²SCAN+rVV10 in VASP 6.6.1 (our patched build): the stress of an ordered supercell, relaxed at the undoped lattice, over the host's stiffness. Against measured lattices, for 17 dopants in Si, Ge, diamond, GaAs, GaSb and two oxides, the median error in the strain over the dopants' density was 0.25 Å³, or 9%, with every sign right, which passed our check. In those oxides, Nb's in SrTiO₃ was 1% too large, and Sn's in In₂O₃ 37% too small. It has no layered host."], "members": [{"member": "1% of the Se sites (3.2×10²⁰ cm⁻³)", "note": "It lowers its site's symmetry to the point group m. Another site or form lies close, and the other methods might prefer it. In r²SCAN, TASK and LAK it has a moment. In r²SCAN, TASK and LAK other states lie between the host's edges, so the cell's own gap is narrower.", "r²SCAN+rVV10": -2.59}, {"member": "2.08% of the Se sites (6.7×10²⁰ cm⁻³)", "note": "It lowers its site's symmetry to the point group m. Another site or form lies close, and the other methods might prefer it. In r²SCAN, TASK and LAK it has a moment. In r²SCAN, TASK and LAK other states lie between the host's edges, so the cell's own gap is narrower.", "r²SCAN+rVV10": -2.53}, {"member": "6.25% of the Se sites (2.0×10²¹ cm⁻³)", "note": "It lowers its site's symmetry to the point group m. Another site or form lies close, and the other methods might prefer it. In HSE06, r²SCAN, TASK and LAK it has a moment. In HSE06, r²SCAN, TASK and LAK other states lie between the host's edges, so the cell's own gap is narrower.", "r²SCAN+rVV10": -2.23}]}, {"quantity": "the strain along c over the dopants' density, in Å³", "methods_and_checks": ["r²SCAN+rVV10 in VASP 6.6.1 (our patched build): the stress of an ordered supercell, relaxed at the undoped lattice, over the host's stiffness. Against measured lattices, for 17 dopants in Si, Ge, diamond, GaAs, GaSb and two oxides, the median error in the strain over the dopants' density was 0.25 Å³, or 9%, with every sign right, which passed our check. In those oxides, Nb's in SrTiO₃ was 1% too large, and Sn's in In₂O₃ 37% too small. It has no layered host."], "members": [{"member": "1% of the Se sites (3.2×10²⁰ cm⁻³)", "note": "It lowers its site's symmetry to the point group m. Another site or form lies close, and the other methods might prefer it. In r²SCAN, TASK and LAK it has a moment. In r²SCAN, TASK and LAK other states lie between the host's edges, so the cell's own gap is narrower.", "r²SCAN+rVV10": 0.23}, {"member": "2.08% of the Se sites (6.7×10²⁰ cm⁻³)", "note": "It lowers its site's symmetry to the point group m. Another site or form lies close, and the other methods might prefer it. In r²SCAN, TASK and LAK it has a moment. In r²SCAN, TASK and LAK other states lie between the host's edges, so the cell's own gap is narrower.", "r²SCAN+rVV10": 0.03}, {"member": "6.25% of the Se sites (2.0×10²¹ cm⁻³)", "note": "It lowers its site's symmetry to the point group m. Another site or form lies close, and the other methods might prefer it. In HSE06, r²SCAN, TASK and LAK it has a moment. In HSE06, r²SCAN, TASK and LAK other states lie between the host's edges, so the cell's own gap is narrower.", "r²SCAN+rVV10": -0.83}]}]}